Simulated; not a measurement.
{"what": "The passage of one Sb atom through monolayer h-BN with no defect.", "series": ["Metals through monolayer h-BN with no defect (the metal changes)", "Sb through openings in monolayer h-BN (the opening changes)", "Sb through sheets with no defect (the sheet changes)"], "method": "Plane-wave PAW DFT in our DFT code, with a smooth cutoff about 510 eV, Gaussian smearing of 0.01 eV, a dipole correction and a search for lower electronic states at each minimum and top. Structures, and every value that names no other method, are from r²SCAN+rVV10 on Γ alone, at its own lattice constant. The values of HSE06+rVV10, rev-vdW-DF2, RPBE are single points at those structures, and not their own minima or saddles. HSE06's rVV10 has our DFT code's own fitted damping. RPBE has no dispersion. The periodic cell is neutral, with one guest, and the sheet free-standing, with no substrate, metal film or field. Energies are static, with no zero-point or thermal terms, and with collinear spin and no spin–orbit coupling.", "search": "The learned potential PET-MAD-S 1.6 proposed the structures: it dropped the atom on up to ten spots of each face (or of one, where they're alike) and put it at 16 random places in the sheet, all within 2.3 Å of the cell's middle, and relaxed 4 ways through, of which 2 had their minima relaxed in DFT. The minima and tops given here were then relaxed in r²SCAN+rVV10, with every atom free and the cell fixed, the tops by a climbing elastic band. The atom was also dropped on any of the usual sites that those lacked in r²SCAN+rVV10 itself. The path is the lowest over all those hops, which may be joined through copies by symmetry. Hops that looked far lower than the highest weren't climbed. No path was tried on which the atom stays behind in place of one of the sheet's, so a lower route may exist.", "lab_check": "The barriers are unchecked, as we found no measured one for a metal's passage through a known opening. Against related measurements, mostly on supported sheets or bulk crystals, r²SCAN+rVV10 missed two of our marks. Taking a top under the free atom's energy plus 0.3 eV as passable, it gave 4 of 5 reported outcomes (3 of them inferred with DFT's help), but not the only one that was blocked, Au at bilayer silica. For K on graphene it gave a binding 46% (0.46 eV) stronger, and a height just over 7% lower, than those on graphite, against marks of 25% and 7%. It met our marks on 6 bond lengths in graphene's holes (1.2% off on average; 4 are EXAFS fits of N-doped carbon powders) and on adatoms' sites and magnetism (5 of 6 right, but not Co's site).", "known_errors": "The search can miss a lower path or minimum. A second one, with other random starts and twice the effort, moved 5 of 58 random cases' barriers by over 0.1 eV: one down by 0.4 eV (53%), and four up by 8 to 14%. Another learned potential led DFT to a barrier over 0.1 eV lower in 2 of 27 (by 4 to 5%), and to such a deeper minimum in 1 of 28 (by 7% of its binding). Cells about twice as large moved 10 barriers by 0.05 eV on average (1.5% of their mean, but 45% of the smallest), and their binding energies by up to 7%, though the cases that depend most on the k-mesh weren't among them. In 4 cases VASP, on the same structures, differed by up to 0.02 eV in the barrier (at most 8%) and up to 0.13 eV in the binding energy (29% of that one).", "definitions": "A minimum counts if the guest has pulled none of the sheet's atoms from its place, or else only where no other was found. A landing is the lowest such one that an atom dropped from that side relaxed into, which can lie within the sheet, or at which the proposed paths stopped at over 0.5 Å from the middle on that side, if the way from there has the same top. A barrier is the path's top over that landing, so it leaves out the energy to get away again afterwards. The binding energy is the free atom's and the empty sheet's, less that of the deepest minimum that counts, which needn't lie on the path. A height is over the sheet's middle plane, as that lies about the atom. The solid metal is rhombohedral Sb.", "empty_sheet": {"cell": "B36N36", "unstrained_lattice_constant_A": 2.499, "faces_are_alike": true, "widest_straight_channel_radius_to_the_nuclei_A": 1.44, "buckling_A": 0.01, "cell_moment_muB": {"r²SCAN+rVV10": 0.0, "HSE06+rVV10": 0.0, "rev-vdW-DF2": 0.0, "RPBE": 0.0}, "highest_filled_and_lowest_empty_level_from_the_upper_vacuum_eV": {"r²SCAN+rVV10": [-6.04, -0.84], "HSE06+rVV10": [-6.58, -1.03]}}, "free_atom_moment_muB": {"r²SCAN+rVV10": 3.0, "HSE06+rVV10": 3.0, "rev-vdW-DF2": 3.0, "RPBE": 3.0}, "outcome": "In r²SCAN+rVV10 the cell's moment is 3 μB at the upper landing and 1 at the top, so the barrier assumes that the spin changes freely on the way.", "energies": {"barrier_from_above_eV": {"r²SCAN+rVV10": 9.95, "HSE06+rVV10": 10.11, "rev-vdW-DF2": 9.3, "RPBE": 9.2}, "binding_energy_eV": {"r²SCAN+rVV10": 0.16, "HSE06+rVV10": 0.17, "rev-vdW-DF2": 0.17, "RPBE": -0.11}, "top_over_the_free_atom_eV": {"r²SCAN+rVV10": 9.79, "HSE06+rVV10": 9.93, "rev-vdW-DF2": 9.13, "RPBE": 9.32}, "deepest_minimum_over_the_solid_metal_eV": {"r²SCAN+rVV10": 2.63}, "top_over_the_solid_metal_eV": {"r²SCAN+rVV10": 12.58}}, "agreement": {"barrier_from_above": "The 4 functionals span 0.91 eV (9% of r²SCAN+rVV10's value), and agree on the sign.", "binding_energy": "The 4 functionals span 0.28 eV (175% of r²SCAN+rVV10's value), and differ in sign.", "top_over_the_free_atom": "The 4 functionals span 0.80 eV (8% of r²SCAN+rVV10's value), and agree on the sign."}, "rates": {"about": "log₁₀ of the passages a second of an atom at the upper landing, by Arrhenius's law with an assumed, and not calculated, attempt frequency of 10¹³ per second. It leaves out getting away on the far side, and the atom's leaving by easier ways.", "at_100_C": {"r²SCAN+rVV10": -121.4, "HSE06+rVV10": -123.5, "rev-vdW-DF2": -112.6, "RPBE": -111.3, "spread_in_decades": 12.3}, "at_400_C": {"r²SCAN+rVV10": -61.5, "HSE06+rVV10": -62.7, "rev-vdW-DF2": -56.6, "RPBE": -55.9, "spread_in_decades": 6.8}}, "landing_from_above": {"height_A": 3.5, "nearest_neighbours_A": {"N": [3.52], "B": [3.73, 3.81, 3.81]}, "guest_hirshfeld_moment_muB": 2.83, "guest_bader_charge_e": 0.02, "largest_move_of_a_sheet_atom_A": 0.07, "cell_moment_muB": {"r²SCAN+rVV10": 3.0, "HSE06+rVV10": 3.0, "rev-vdW-DF2": 3.0, "RPBE": 3.0}, "highest_filled_and_lowest_empty_level_from_the_upper_vacuum_eV": {"r²SCAN+rVV10": [-5.59, -3.02], "HSE06+rVV10": [-5.91, -3.01]}}, "top_of_the_path": {"height_A": 0.08, "nearest_neighbours_A": {"N": [2.02], "B": [2.1, 2.15]}, "guest_hirshfeld_moment_muB": 0.59, "guest_bader_charge_e": 0.69, "sheet_bonds_opened": ["B–N from 1.44 to 3.78 Å", "B–N from 1.44 to 3.70 Å"], "largest_move_of_a_sheet_atom_A": 2.52, "cell_moment_muB": {"r²SCAN+rVV10": 1.0, "HSE06+rVV10": 1.0, "rev-vdW-DF2": 1.0, "RPBE": 1.0}, "highest_filled_and_lowest_empty_level_from_the_upper_vacuum_eV": {"r²SCAN+rVV10": [-4.64, -3.37], "HSE06+rVV10": [-5.03, -3.22]}, "energy_of_bending_the_sheet_alone_eV": 12.43}, "path": {"about": "From above to below, in r²SCAN+rVV10. Energies count from the landing from above, and the images' include the smearing's entropy.", "steps": [{"minimum_eV": 0.0, "height_A": 3.5, "nearest_neighbours_A": {"N": [3.52], "B": [3.73, 3.81, 3.81]}}, {"hop": "climbed", "top_eV": 9.95, "images_height_A": [3.5, 3.4, 2.7, 2.28, 2.1, 0.08, -1.5, -1.74, -1.76], "images_eV": [0.0, 0.11, 1.36, 5.55, 6.43, 9.95, 7.4, 6.87, 6.76], "images_cell_moment_muB": [3.0, 3.0, 3.0, 1.0, 1.0, 1.0, 1.0, 1.0, 1.0]}, {"minimum_eV": 6.76, "height_A": -1.76, "nearest_neighbours_A": {"N": [2.17, 2.23], "B": [2.2, 2.32]}}, {"hop": "not climbed, as it looked far lower than the highest"}, {"minimum_eV": 0.74, "height_A": -2.49, "nearest_neighbours_A": {"N": [2.38]}}, {"hop": "not climbed, as it looked far lower than the highest"}, {"minimum_eV": 0.0, "height_A": -3.5, "nearest_neighbours_A": {"N": [3.52], "B": [3.73, 3.81, 3.81]}}], "higher_paths_tops_eV": [10.75]}, "structures": {"about": "Cartesian positions in Å, from r²SCAN+rVV10, of the guest and of 24 of the sheet's atoms about its way.", "cell": [[14.996, 0.0, 0.0], [-7.498, 12.987, 0.0], [0.0, 0.0, 14.0]], "empty": ["B 0.00 1.44 0.00", "N 1.25 0.72 0.00", "B -1.25 3.61 0.00", "N 0.00 2.89 0.00", "N -1.25 5.05 0.00", "B 1.25 -0.72 0.00", "N 2.50 -1.44 0.00", "B 2.50 1.44 0.00", "N 3.75 0.72 0.00", "B 1.25 3.61 0.00", "N 2.50 2.89 0.00", "B 3.75 -0.72 0.00", "N -3.75 0.72 0.00", "B -2.50 -2.89 0.00", "N -1.25 -3.61 0.00", "B -3.75 -0.72 0.00", "N -2.50 -1.44 0.00", "B -2.50 1.44 0.00", "N -1.25 0.72 0.00", "B -3.75 3.61 -0.01", "N -2.50 2.89 0.00", "B 0.00 -2.89 0.00", "B -1.25 -0.72 0.00", "N 0.00 -1.44 0.00"], "landing_from_above": ["Sb -1.14 0.80 3.45", "B 0.00 1.44 -0.05", "N 1.25 0.72 -0.03", "B -1.25 3.61 -0.02", "N 0.00 2.89 -0.04", "N -1.25 5.05 0.00", "B 1.25 -0.72 -0.02", "N 2.50 -1.44 0.00", "B 2.50 1.44 -0.01", "N 3.75 0.72 0.00", "B 1.25 3.61 -0.01", "N 2.50 2.89 -0.01", "B 3.75 -0.72 0.00", "N -3.75 0.72 -0.03", "B -2.50 -2.89 -0.01", "N -1.25 -3.61 0.00", "B -3.75 -0.72 -0.02", "N -2.50 -1.44 -0.03", "B -2.50 1.44 -0.05", "N -1.25 0.72 -0.07", "B -3.75 3.61 -0.01", "N -2.50 2.89 -0.03", "B 0.00 -2.89 0.00", "B -1.25 -0.72 -0.04", "N 0.00 -1.44 -0.03"], "top_of_the_path": ["Sb -0.69 1.58 -0.36", "B 0.24 0.63 -2.05", "N 1.55 0.45 -1.47", "B -1.28 3.75 0.98", "N -0.02 3.06 0.84", "N -1.28 5.17 0.85", "B 1.39 -0.92 -0.89", "N 2.56 -1.50 -0.33", "B 2.49 1.39 -0.71", "N 3.74 0.71 -0.39", "B 1.19 3.63 0.28", "N 2.35 2.83 -0.27", "B 3.78 -0.73 -0.26", "N -3.74 0.80 0.11", "B -2.49 -2.85 -0.40", "N -1.25 -3.60 -0.27", "B -3.67 -0.65 -0.31", "N -2.46 -1.41 -0.71", "B -2.64 1.66 0.41", "N -0.89 -0.05 -2.37", "B -3.83 3.69 0.79", "N -2.59 2.99 0.97", "B 0.03 -2.93 -0.32", "B -1.14 -1.00 -1.35", "N 0.10 -1.59 -0.78"]}, "run_times": ["relaxation with r²SCAN+rVV10 in our DFT code (2 atoms): 4 s on 8 vCPUs (AMD EPYC).", "starting structures, relaxed by the learned potential PET-MAD-S 1.6 (72 atoms): 69 s on 4 vCPUs (AMD EPYC).", "r²SCAN+rVV10 relaxations in our DFT code, with searches for lower electronic states, 10 runs (72 to 73 atoms): 25 to 513 s each on 16 vCPUs (AMD EPYC).", "a search for resting places and paths, by the learned potential PET-MAD-S 1.6 (73 atoms): 1,939 s on 8 vCPUs (AMD EPYC).", "r²SCAN+rVV10 climbing elastic band in our DFT code, with a search for lower electronic states at its top, 2 runs (73 atoms): 1,056 to 1,154 s each on 16 vCPUs (AMD EPYC).", "single points in our DFT code, with searches for lower electronic states, by r²SCAN+rVV10, rev-vdW-DF2, RPBE, 4 runs (1 to 73 atoms): 46 to 135 s each on 16 vCPUs (AMD EPYC).", "HSE06+rVV10 single point in our DFT code, started from r²SCAN+rVV10's, with searches for lower electronic states, 3 runs (72 to 73 atoms): 20 to 27 s each on one H200.", "single points in our DFT code, with searches for lower electronic states, by r²SCAN+rVV10 (72 atoms): 57 s on 16 vCPUs (AMD EPYC).", "HSE06+rVV10 single point in our DFT code, started from r²SCAN+rVV10's, with searches for lower electronic states (1 atoms): 23 s on one H100.", "r²SCAN+rVV10 relaxation of the solid metal in our DFT code (2 atoms): 12 s on 8 vCPUs (AMD EPYC)."]}